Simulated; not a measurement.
{"formula": "CaSnSiO5", "space_group": "C2/c", "property": "the elastic constants, and the bulk, shear and Young's moduli, in a hybrid", "method": {"name": "small strains in a hybrid, starting from the crystal as relaxed in B3LYP", "program": "dft", "run_in": "B3LYP", "in_general": "The crystal is strained slightly along each independent direction, in the hybrid that relaxed it and its own magnetic order. Each cell's atoms are relaxed on a coarse k-mesh, and r²SCAN's change of stress on a fine one corrects for that, except in a magnetic or correlated insulator, or where a strain nearly closes r²SCAN's gap. The moduli are Hill's means at 0 K. The DFT code relaxes the crystal and each strained cell's atoms, and gives the stresses. Our own scripts combine them and fit the constants."}, "structure": {"cell": {"a": 6.793, "b": 8.943, "c": 7.261, "beta": 113.89}, "sites": [["Ca", "4e", 0, 0.3347, 0.25], ["Sn", "4a", 0, 0, 0], ["Si", "4e", 0, 0.6797, 0.25], ["O", "4e", 0, 0.0856, 0.25], ["O", "8f", 0.1044, 0.2149, 0.6266], ["O", "8f", 0.1762, 0.4355, 0.9069]], "relaxed_in": "B3LYP", "starting_structure": "a measured one from the Crystallography Open Database"}, "values": {"bulk_modulus_in_GPa": null, "shear_modulus_in_GPa": null, "Young's_modulus_in_GPa": null}, "notes_on_the_results": {"notes": ["There are no elastic constants in B3LYP. The strained cells are first relaxed in r²SCAN, from B3LYP's structure. There a strain of about 1% moves atoms by up to 0.15 Å, too far for the stresses to be taken as linear in it. So in that functional, and at that lattice, the crystal is very soft along that motion, or unstable. Atoms of the site Ca move furthest, one of them roughly along c, under the strain ε₅ = −1.5%, ε₆ = +1.5% (x along a and y in the plane of a and b)."]}, "run_times": {"this_calculation": ["r²SCAN relaxation in a fixed cell for the elastic constants, 9 runs (16 atoms, 100 k-points): from 8 s (5 steps) to 26 s (7 steps) on 16 vCPUs, summing to 2.4 min."]}}